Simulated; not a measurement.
{"material": "amorphous Zr₈₃Ba₁₇ oxide", "nominal_atomic_percent": {"Ba": 6.01, "O": 64.66, "Zr": 29.33}, "how_its_cells_were_made": "The learned potential PET-MAD-S 1.6 cooled 6 melts of about 99 atoms (starting temperature 3700 to 4200 K) at 82 to 91 K/ps, with its pressure corrected to DFT's, to 45% of their starting temperature, and then to 300 K in a few ps. VASP, in r²SCAN+rVV10 without spin, then relaxed each glass's atoms and volume at 0 K. Springs kept the hot anions from pairing. So fast a quench leaves more disorder than a real glass has, and the composition may really crystallise or unmix.", "cell": "Number 3 of 6. One cell's values scatter about the glass's.", "atoms_in_the_cell": {"Ba": 6, "O": 64, "Zr": 29}, "structure": {"method": "A learned potential's quench, last relaxed in r²SCAN+rVV10 by our DFT code.", "cubic_cell_side_angstrom": 11.15, "positions_angstrom": {"Ba": [[10.34, 9.13, 4.47], [6.46, 1.09, 5.11], [10.81, 4.21, 6.64], [2.1, 9.88, 9.92], [2.23, 2.62, 9.22], [6.24, 1.44, 9.18]], "O": [[5.7, 6.49, 4.57], [9.4, 3.98, 2.83], [10.86, 6.14, 4.71], [2.84, 10.53, 7.45], [0.04, 5.97, 2.2], [3.96, 4.85, 9.98], [5.82, 7.54, 10.69], [9.44, 8.5, 8.27], [10.94, 3.42, 10.18], [5.76, 3.86, 5.2], [3.32, 4.22, 3.99], [8.31, 5.17, 5.44], [3.89, 7.5, 8.78], [6.95, 4.81, 8.24], [1.83, 9.87, 4.76], [8.12, 2.52, 10.92], [8.5, 7.51, 2.87], [0.48, 9.39, 1.9], [8.84, 7.35, 10.56], [1.03, 7.05, 7.99], [3.74, 8.07, 6.33], [7.78, 7.9, 5.56], [4.25, 9.82, 0.95], [0.67, 3.59, 3.91], [6.42, 7.43, 7.79], [7.22, 5.31, 2.52], [11.09, 8.63, 10.53], [4.52, 2.32, 7.56], [7.32, 9.83, 9.29], [9.66, 5.41, 8.53], [2.07, 3.91, 1.41], [7.83, 9.28, 0.71], [2.31, 4.4, 7.21], [7.92, 1.86, 2.73], [9.04, 4.88, 0.47], [6.11, 7.79, 1.92], [10.63, 2.24, 1.4], [4.14, 2.13, 11.11], [0.38, 6.0, 10.82], [9.55, 11.09, 0.47], [2.79, 1.92, 5.38], [7.17, 10.2, 3.51], [6.33, 0.32, 0.71], [10.99, 10.64, 6.32], [9.79, 0.1, 3.02], [4.39, 1.49, 3.22], [9.78, 0.02, 9.06], [9.03, 2.52, 8.49], [2.59, 7.77, 0.26], [0.75, 0.71, 10.77], [2.35, 0.89, 1.78], [9.47, 2.12, 5.47], [4.53, 8.76, 3.54], [0.77, 1.08, 3.74], [4.71, 5.43, 7.15], [6.72, 5.12, 10.81], [0.65, 1.68, 7.36], [4.75, 10.37, 9.49], [2.23, 6.44, 5.3], [5.61, 3.45, 1.83], [4.31, 5.77, 1.84], [8.29, 10.88, 6.57], [5.89, 9.99, 6.62], [2.26, 7.32, 2.8]], "Zr": [[7.7, 3.52, 1.52], [4.48, 9.3, 7.74], [10.63, 6.99, 9.21], [2.39, 2.29, 3.41], [0.39, 0.23, 1.66], [10.07, 2.14, 3.6], [8.05, 11.07, 1.92], [3.92, 3.57, 6.25], [6.68, 5.91, 6.34], [4.38, 0.74, 1.42], [8.44, 4.27, 9.56], [2.9, 8.31, 4.57], [7.54, 6.78, 0.79], [5.98, 9.56, 10.91], [7.73, 9.08, 7.29], [2.81, 6.44, 7.33], [9.13, 5.77, 3.74], [10.06, 1.59, 10.36], [11.05, 4.29, 0.88], [5.48, 6.06, 9.24], [3.97, 4.12, 0.64], [4.04, 7.81, 1.66], [9.18, 9.48, 10.23], [0.81, 7.56, 1.03], [5.34, 4.8, 3.46], [6.64, 8.28, 3.81], [9.83, 0.89, 7.17], [1.42, 5.47, 3.73], [1.66, 0.3, 6.12]]}}, "density": {"method": "The volume that VASP's r²SCAN+rVV10 gave after the learned potential's quench.", "known_error": "It was 4% from the measured density (root mean square) in 45 oxide glasses and dense films.", "g_per_cm3": 5.38}, "thermal_conductivity": {"method": "Calculated by the harmonic theory of Allen and Feldman, in r²SCAN+rVV10 without spin, by our plane-wave PAW DFT code. That relaxed the cell's atoms again at its volume, to 0.003 eV/Å, and found its force constants by perturbation theory, at 500 eV and Γ. They were interpolated to 4×4×4 wavevectors, with the long-ranged forces of the Born charges. A mode's diffusivity sums its couplings to the others by the heat flux, and we gave that sum's delta function a Gaussian's standard deviation of 1.1 meV, which is four spacings of the lower half of the modes. The modes have Bose–Einstein statistics, and the structure is frozen at every temperature. Anharmonicity, the long free paths of sound waves, any electrons' heat and a film's interfaces are left out.", "known_error": "It usually reads low, and it failed its check on films. For about 55 bulk oxide glasses at room temperature, it gave a median 0.8 of the measured value, and 0.65 to 1.1 for eight in ten. About a quarter of those were measured as diffusivities, which we multiplied by our own heat capacities. For 19 oxide and nitride films the median was 0.8 too, but that range was 0.5 to 1.6, and it predicted the changes between one laboratory's films no better than assuming none. In–Zn and In–Ga–Zn oxides read 0.45 to 0.75, and no oxide of Hf or Zr could be checked. Other temperatures are nearly unchecked, and the cold values can be much lower still, as Si₃N₄'s was at 100 K.", "cautions": ["Some of these results are doubtful; see the notes after them."], "at_300_k_w_per_m_k": 0.836, "along_x_y_and_z_at_300_k_w_per_m_k": [0.846, 0.856, 0.804], "by_temperature_w_per_m_k": {"100 K": 0.423, "150 K": 0.586, "200 K": 0.701, "250 K": 0.78, "300 K": 0.836, "400 K": 0.903, "500 K": 0.939, "600 K": 0.96}, "notes_on_the_results": {"cautions": ["In this cell, some interpolated modes away from Γ are imaginary, and are left out."]}}, "dielectric_response": {"method": "Perturbation theory in r²SCAN+rVV10 by our DFT code, on a shifted 2×2×2 mesh, with the ions' part from the harmonic modes at Γ. One soft mode can dominate that part in a cell.", "known_error": "These weren't themselves checked against measurements. In 356 oxide cells both constants were a median 2% above those of a method in VASP, whose static constant erred by about 25% against measured oxides. That one was 1.6 to 1.8 times too high for five of nine films with much La or Zr, and only 0.4 to 0.6 of the four highest measured constants, those of Nb₂O₅, SrTa₂O₆, LaLuO₃ and a bismuth borate.", "electronic_dielectric_constant": 4.31, "static_dielectric_constant": 30.5, "mean_born_charges_e": {"Ba": 2.87, "O": -2.54, "Zr": 5.01}}, "run_times": ["r²SCAN+rVV10 relaxation, perturbation theory with a field and Allen–Feldman sums in our DFT code (99 atoms): 606 s on 16 vCPUs (AMD EPYC)."]}